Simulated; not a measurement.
{"formula": "SrNiGa4", "space_group": "Cmcm", "property": "relaxed structure and formation energy", "method": {"name": "r²SCAN", "program": "dft", "known_error": "On alloys and other crystals with few anions or none in our tests, it missed measured formation enthalpies by 0.05 eV per atom and volumes by 1.5% on average. Its competing phases and elements may have used any of our builds. Put on one zero, their energies agreed within 0.13 meV per atom in nine of ten, but about one magnetic run in fifty ended in another state."}, "notes": ["A learned potential took the relaxation's first steps, and DFT finished it. No distortion of lower symmetry was looked for, except any that an order of spins or orbitals brings, so the crystal may be unstable against one.", "The hull is built from a list of measured and predicted phases of these elements, in the same method. Most of those were relaxed by a learned potential and then loosely by DFT, which in a few left the potential's cell as it was.", "In our tests the cohesive energies of 22 transition metals missed by 0.4 eV per atom on average, and a compound carries its elements' errors in proportion.", "The states at the Fermi level are averaged over about 0.1 eV.", "A label such as Ga1 counts that element's sites, in the structure's order.", "The formation energy is relative to fcc Sr (ferromagnetic in r²SCAN, unlike the real metal; the moments lower that metal by about 8 meV per Sr atom), ferromagnetic fcc Ni and α-Ga.", "Our list of phases has no other structure of this formula, so none was compared."], "structure": {"cell": {"a": 4.163, "b": 16.002, "c": 6.632}, "sites": [["Sr", "4c", 0, 0.3825, 0.25], ["Ni", "4c", 0, 0.7229, 0.25], ["Ga", "4a", 0, 0, 0], ["Ga", "4c", 0, 0.5767, 0.25], ["Ga", "8f", 0, 0.1926, 0.0553]], "relaxed_in": "r²SCAN", "before_relaxation": {"source": "a calculated one from the Alexandria database", "space_group": "Cmcm", "cell": {"a": 4.246, "b": 16.147, "c": 6.663}, "sites": [["Sr", "4c", 0, 0.3818, 0.25], ["Ni", "4c", 0, 0.7228, 0.25], ["Ga", "4a", 0, 0, 0], ["Ga", "4c", 0, 0.5758, 0.25], ["Ga", "8f", 0, 0.191, 0.0537]]}}, "values": {"formation_energy_eV_per_atom": -0.404, "energy_above_hull_meV_per_atom": 99, "cohesive_energy_eV_per_atom": 3.37, "band_gap_eV": 0.0, "states_at_fermi_level_per_eV_per_atom": 0.32, "unenhanced_sommerfeld_coefficient_mJ_per_K2_per_mol_of_atoms": 0.76, "density_g_per_cm3": 6.39, "volume_Å3_per_atom": 18.41, "magnetic_order": "none", "dimensions_of_bonding": 3, "is_polar": false, "nearest_neighbours_Å": {"Ni–Ga": 2.34, "Ga–Ga": 2.58, "Sr–Ga": 3.11}, "neighbours": {"Sr": "13 Ga at 3.11 to 3.38 Å and 2 Ni at 3.30 Å", "Ni": "7 Ga (1 at 2.34, 2 at 2.44 and 4 at 2.50 Å) and 2 Sr at 3.30 Å", "Ga1": "8 Ga (4 at 2.93, 2 at 3.10 and 2 at 3.32 Å) and 4 Sr at 3.26 Å [cuboctahedron]", "Ga2": "1 Ni at 2.34 Å, 8 Ga (4 at 2.93 and 4 at 3.07 Å) and 3 Sr (1 at 3.11 and 2 at 3.38 Å) [distorted cuboctahedron]", "Ga3": "3 Ni (1 at 2.44 and 2 at 2.50 Å), 6 Ga at 2.58 to 3.10 Å and 3 Sr (2 at 3.14 and 1 at 3.30 Å)"}, "lowest_mixture_of_other_formulas": [{"formula": "Ni2Ga3", "space_group": "P-3m1", "share_of_atoms": 0.417, "formation_energy_eV_per_atom": -0.426, "structure_is_from": "the Materials Project"}, {"formula": "SrGa2", "space_group": "P6/mmm", "share_of_atoms": 0.375, "formation_energy_eV_per_atom": -0.602, "structure_is_from": "the Materials Project"}, {"formula": "SrGa4", "space_group": "I4/mmm", "share_of_atoms": 0.208, "formation_energy_eV_per_atom": -0.479, "structure_is_from": "the Materials Project"}], "energy_above_that_mixture_meV_per_atom": 99}, "notes_on_the_results": {"notes": ["The relaxed crystal is itself among the listed phases, one built by analogy with a form of SrNiIn₄.", "No lower state came from starting with parallel or opposed spins."]}, "run_times": {"relaxation_and_ground_state": ["The learned potential PET-OMat, first guess at the structure, which DFT may not use (12 atoms): 8 s on 4 vCPUs (AMD EPYC).", "r²SCAN single point, 9 runs (12 atoms): from 14 s (200 k-points, light settings) to 41 s (162 k-points, spin-polarised, light settings) on 4 vCPUs (AMD EPYC), summing to 3.6 min.", "r²SCAN single point, 4 runs (24 atoms, spin-polarised, light settings): from 14 s (100 k-points) to 35 s (96 k-points) on 16 vCPUs (AMD EPYC), summing to 93 s.", "r²SCAN relaxation, 2 runs (12 atoms): 12 s (162 k-points, 6 steps) and 14 s (384 k-points, 4 steps) on 16 vCPUs (AMD EPYC).", "r²SCAN single point with band energies (12 atoms, 200 k-points, bands at 186 k-points): 18 s on 16 vCPUs (AMD EPYC).", "Together these used 51 vCPU-minutes."]}}